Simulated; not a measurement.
{"material": "R-3m Ti₅Al₂C₃(0001) on Pm-3m LiTl(111)", "family": "joints between two conductors", "design": {"substrate": "LiTl", "film": "Ti5Al2C3", "fit": 1}, "method": "One abrupt interface between two stoichiometric slabs in vacuum, at 0 K, with the film strained to the substrate. Indices are on the axes of each space group's standard setting. Each crystal was relaxed beforehand in r²SCAN+rVV10 in VASP. The learned potential PET-MAD ranked its faces and endings, and with D3 chose the arrangement, and but for magnetic metals and some other magnets set the film's thinning and inner displacements and each slab's far face, which DFT holds as they are. r²SCAN+rVV10 in our DFT code (PAW, 480 eV, dipole correction) relaxed up to 6 Å on each side of the interface, and the same atoms of each slab alone, for up to three pairs of endings. The values are those of the pair with the highest work of separation less the cost of its two cuts, which is the potential's less what the bare slabs gain in DFT.", "check_against_measurements": {"summary": "The works were compared with published values for 30 pairs. The 6 pairs of solid elements, whose values rest on estimated surface energies, were 0.27 J/m² off (root mean square), but the 24 of a metal on a carbide, nitride or boride, mostly measured as liquid drops and then raised by 28% (the median by which the solid metals' calculated surface energies exceed their liquids' measured surface tensions), were 1.3 J/m² too high on average, and their differences hardly beat predicting none (1.15 against 1.26 J/m²). The work functions of 41 faces, nearly all of elements, were 0.31 eV off, and 0.11 eV too low on average. Works between other compounds, and the distance, are unchecked. About a fifth of the library was added after this comparison: most of its magnets, ordered alloys and semimetals, every crystal of over 24 atoms, and those with Pr, Nd or a noble gas.", "properties": {"work of separation": {"bar": "missed, with an error in a change of 1.18 J/m², against a bar of 0.45 and 1.44 for predicting no change", "least_change_taken_as_resolved": "1.45 J/m²"}, "contact potential": {"bar": "missed, with an error in a change of 0.41 eV, against a bar of 0.30 and 0.82 for predicting no change", "least_change_taken_as_resolved": "0.45 eV"}}}, "warnings": ["Nothing tests how far the two crystals would react in time, or whether this interface could be grown. Other faces, endings or oxygen contents can give very different values."], "caution": "Some of these results are doubtful; see the notes after them.", "substrate": {"formula": "LiTl", "space_group": "Pm-3m", "lattice_lengths_A": [3.43, 3.43, 3.43], "face": "(111)", "cells_in_the_ending": 1, "outer_planes_before_relaxing": "Tl, Li at 1.0 Å, Tl at 2.0 Å, Li at 3.0 Å", "on_the_relaxed_bare_face": "each element's outermost atom lies at a depth of 0.0 Å for Tl and 0.8 Å for Li", "bare_work_function_eV": 3.82}, "film": {"formula": "Ti5Al2C3", "space_group": "R-3m", "lattice_lengths_A": [3.061, 3.061, 48.44], "face": "(0001)", "cells_in_the_ending": 1, "outer_planes_before_relaxing": "Ti, C at 1.1 Å, Ti at 2.4 Å", "on_the_relaxed_bare_face": "each element's outermost atom lies at a depth of 0.0 Å for Ti, 0.9 Å for C and 6.8 Å for Al", "note": "The lattice lengths are the unstrained crystal's, and the bare levels the strained film's.", "bare_work_function_eV": 4.6}, "fit": "7 cells of Ti₅Al₂C₃(0001) on 3 of LiTl(111), with [41-50] along [1-21], in 61.1 Å² and 106 atoms; the film is strained by +3.7% and +3.7% in the plane and −1.9% along its normal", "values": {"work_of_separation_J_per_m2": 2.53, "shortest_distance_across_A": 2.83, "contact_potential_eV": 0.78}, "standard_errors": {}, "definitions": {"work_of_separation_J_per_m2": "The energy to part the interface into two relaxed slabs, with the film still strained.", "shortest_distance_across_A": "The shortest distance between an atom of the substrate and one of the film.", "contact_potential_eV": "The film's work function less the substrate's, on the bare faces that join."}, "search": ["the learned potential PET-MAD, with D3's dispersion, relaxed 96 placings of 6 pairs of endings, and has a work of separation of 2.58 J/m² for this one", "LiTl ends, before relaxing and in one cell of its face, in Tl, Li at 1.0 Å, Tl at 2.0 Å, Li at 3.0 Å", "Ti₅Al₂C₃ ends, before relaxing and in one cell of its face, in Ti, C at 1.1 Å, Ti at 2.4 Å"], "other_endings": ["in the same DFT with LiTl ending in Li, Tl at 1.0 Å, Li at 2.0 Å, Tl at 3.0 Å, which ranks 0.17 J/m² behind: contact potential +1.42 eV and work of separation 2.37 J/m², with a bare work function of 3.18 eV for LiTl and Ti–Tl nearest across (its joined cell's furthest atom, of Li, moved 0.88 Å; less sure, for a slab that may have changed form)", "in the same DFT with Ti₅Al₂C₃ ending in Al, Ti at 2.3 Å, which ranks 0.88 J/m² behind: contact potential +0.57 eV and work of separation 1.69 J/m², with a bare work function of 4.40 eV for Ti₅Al₂C₃ and Al–Tl nearest across (its joined cell's furthest atom, of Li, moved 1.05 Å)"], "bonding": "shortest distance across 2.83 Å (Ti–Tl, the film's atom first); contacts within 1.17 times their covalent radii and 0.7 Å of both atoms' shortest: Ti–Tl 19.6 per nm² at 2.83–3.31 Å, Ti–Li 8.2 per nm² at 3.20–3.37 Å", "structure": {"cell_A": [[0.0, 8.401, 0.0], [-7.276, -4.201, 0.0], [0.0, 0.0, 40.32]], "symbols": "Li Tl Li Tl Li Tl Li Tl Li Tl Li Tl Li Tl Li Tl Li Tl Li Tl Li Tl Li Tl Li Tl Li Tl Li Tl Li Tl Li Tl Li Tl Al Ti C Ti Al Ti C Ti C Ti Al Ti C Ti Al Ti C Ti C Ti Al Ti C Ti Al Ti C Ti C Ti Al Ti C Ti Al Ti C Ti C Ti Al Ti C Ti Al Ti C Ti C Ti Al Ti C Ti Al Ti C Ti C Ti Al Ti C Ti Al Ti C Ti C Ti", "substrate_atoms": 36, "positions_from_the_learned_potential_A": [[-4.86, -0.01, 7.03], [-4.86, 2.79, 7.93], [-2.43, 1.4, 8.84], [-4.86, -0.0, 9.84], [-4.86, 2.8, 10.88], [-2.43, 1.4, 11.82], [-4.85, -0.0, 12.66], [-4.75, 2.63, 13.83], [-1.79, 1.11, 14.95], [-4.85, -0.0, 15.69], [-5.15, 2.42, 17.05], [-2.38, 2.09, 17.5], [-0.01, -0.01, 7.03], [-0.01, 2.79, 7.93], [-4.86, 5.6, 8.84], [-0.01, -0.0, 9.84], [-0.01, 2.8, 10.88], [-4.86, 5.6, 11.82], [-0.0, 0.0, 12.73], [-7.18, -1.23, 13.84], [-5.43, 5.18, 14.96], [-7.28, 4.19, 17.3], [-6.77, -1.49, 17.07], [-4.27, 5.23, 17.5], [-2.44, 4.19, 7.03], [-2.43, 7.0, 7.93], [-0.01, 5.6, 8.84], [-2.43, 4.2, 9.84], [-2.43, -1.4, 10.88], [-0.01, 5.6, 11.82], [-2.42, 4.2, 12.63], [-2.63, -1.4, 13.83], [-0.07, 6.26, 14.93], [-2.44, 4.2, 15.34], [-2.6, -0.94, 17.05], [-0.6, 5.28, 17.5], [-1.38, 7.19, 33.29], [-3.11, -0.61, 31.1], [-2.76, 6.0, 29.98], [-1.37, 7.2, 28.86], [-3.11, -0.6, 26.64], [-1.37, 7.2, 24.39], [-2.76, 6.0, 23.36], [-3.11, -0.6, 22.08], [-1.37, 7.2, 20.83], [-2.75, 5.99, 19.83], [-5.54, 3.59, 33.29], [-7.27, 4.2, 31.1], [-6.92, 2.4, 29.98], [-5.53, 3.6, 28.86], [-7.26, 4.2, 26.64], [-5.53, 3.6, 24.39], [-6.91, 2.39, 23.36], [-7.26, 4.2, 22.1], [-5.53, 3.6, 20.83], [-6.93, 2.42, 19.82], [-6.58, 0.59, 33.29], [-1.03, 5.4, 31.1], [-0.68, 3.6, 29.98], [-6.57, 0.6, 28.86], [-1.03, 5.4, 26.64], [-6.57, 0.6, 24.39], [-0.68, 3.6, 23.36], [-1.02, 5.39, 22.1], [-6.55, 0.59, 20.79], [-0.69, 3.59, 19.83], [-2.42, 4.19, 33.29], [-4.15, 4.8, 31.1], [-3.8, 3.0, 29.98], [-2.41, 4.2, 28.86], [-4.15, 4.8, 26.64], [-2.41, 4.2, 24.39], [-3.8, 3.0, 23.36], [-4.14, 4.8, 22.1], [-2.41, 4.2, 20.82], [-3.8, 3.01, 19.83], [-3.46, 1.19, 33.29], [-5.19, 1.79, 31.1], [-4.84, -0.01, 29.98], [-3.45, 1.2, 28.86], [-5.18, 1.8, 26.64], [-3.45, 1.2, 24.39], [-4.84, -0.0, 23.36], [-5.19, 1.79, 22.08], [-3.47, 1.18, 20.79], [-4.84, -0.0, 19.73], [-4.5, -1.81, 33.29], [-6.23, -1.21, 31.1], [-5.88, -3.01, 29.98], [-4.49, -1.8, 28.86], [-6.22, -1.2, 26.64], [-4.49, -1.8, 24.39], [-5.87, -3.0, 23.36], [-6.21, -1.2, 22.08], [-4.49, -1.78, 20.8], [-5.89, -3.02, 19.83], [-0.34, 1.79, 33.29], [-2.07, 2.39, 31.1], [-1.72, 0.59, 29.98], [-0.33, 1.8, 28.86], [-2.07, 2.4, 26.64], [-0.33, 1.8, 24.39], [-1.72, 0.6, 23.36], [-2.07, 2.39, 22.1], [-0.33, 1.79, 20.83], [-1.7, 0.6, 19.83]], "relaxed_positions_A": [[-4.86, -0.01, 7.03], [-4.86, 2.79, 7.93], [-2.43, 1.4, 8.84], [-4.86, -0.0, 9.84], [-4.86, 2.8, 10.88], [-2.43, 1.4, 11.82], [-4.86, 0.02, 12.6], [-4.81, 2.71, 13.79], [-1.95, 1.18, 14.91], [-4.85, 0.03, 15.5], [-5.13, 2.41, 17.02], [-2.4, 2.05, 17.56], [-0.01, -0.01, 7.03], [-0.01, 2.79, 7.93], [-4.86, 5.6, 8.84], [-0.01, -0.0, 9.84], [-0.01, 2.8, 10.88], [-4.86, 5.6, 11.82], [-0.02, 0.01, 12.76], [-7.2, -1.25, 13.8], [-5.38, 5.25, 14.96], [-7.26, 4.19, 17.4], [-6.75, -1.46, 17.02], [-4.28, 5.25, 17.57], [-2.44, 4.19, 7.03], [-2.43, 7.0, 7.93], [-0.01, 5.6, 8.84], [-2.43, 4.2, 9.84], [-2.43, -1.4, 10.88], [-0.01, 5.6, 11.82], [-2.44, 4.2, 12.65], [-2.58, -1.41, 13.79], [-0.06, 6.23, 14.95], [-2.41, 4.18, 15.39], [-2.62, -0.94, 17.04], [-0.54, 5.28, 17.55], [-1.39, 7.2, 33.38], [-3.12, -0.59, 31.2], [-2.77, 6.01, 30.07], [-1.39, 7.21, 28.95], [-3.12, -0.59, 26.74], [-1.38, 7.21, 24.48], [-2.77, 6.0, 23.44], [-3.13, -0.59, 22.17], [-1.38, 7.2, 20.89], [-2.77, 6.01, 19.89], [-5.55, 3.6, 33.38], [-7.28, 4.21, 31.2], [-6.93, 2.41, 30.07], [-5.54, 3.61, 28.95], [-7.28, 4.21, 26.74], [-5.54, 3.61, 24.48], [-6.93, 2.4, 23.44], [-7.28, 4.2, 22.18], [-5.55, 3.61, 20.89], [-6.94, 2.42, 19.89], [-6.59, 0.6, 33.38], [-1.04, 5.41, 31.2], [-0.69, 3.61, 30.07], [-6.58, 0.61, 28.95], [-1.04, 5.41, 26.74], [-6.58, 0.61, 24.48], [-0.7, 3.6, 23.44], [-1.04, 5.4, 22.18], [-6.58, 0.59, 20.87], [-0.71, 3.59, 19.88], [-2.43, 4.2, 33.38], [-4.16, 4.81, 31.2], [-3.81, 3.01, 30.07], [-2.42, 4.21, 28.95], [-4.16, 4.81, 26.74], [-2.42, 4.21, 24.48], [-3.81, 3.01, 23.44], [-4.16, 4.81, 22.18], [-2.43, 4.2, 20.86], [-3.82, 3.0, 19.89], [-3.47, 1.2, 33.38], [-5.2, 1.81, 31.2], [-4.85, 0.01, 30.07], [-3.46, 1.21, 28.95], [-5.2, 1.81, 26.74], [-3.46, 1.21, 24.48], [-4.85, 0.0, 23.44], [-5.2, 1.79, 22.17], [-3.48, 1.2, 20.87], [-4.86, 0.0, 19.82], [-4.51, -1.8, 33.38], [-6.24, -1.19, 31.2], [-5.89, -2.99, 30.07], [-4.5, -1.79, 28.95], [-6.24, -1.19, 26.74], [-4.5, -1.79, 24.48], [-5.89, -2.99, 23.44], [-6.23, -1.19, 22.16], [-4.51, -1.78, 20.87], [-5.9, -3.01, 19.89], [-0.35, 1.8, 33.38], [-2.08, 2.41, 31.2], [-1.73, 0.61, 30.07], [-0.35, 1.81, 28.95], [-2.08, 2.41, 26.74], [-0.35, 1.81, 24.48], [-1.74, 0.6, 23.44], [-2.08, 2.4, 22.18], [-0.36, 1.8, 20.88], [-1.73, 0.59, 19.89]], "largest_force_eV_per_A": 0.024}, "notes_on_the_results": {"warnings": ["The joined cell has rearranged, moving an atom of Tl in LiTl by 1.6 Å, and another search could end elsewhere.", "In the joined cell, through much of the slab of LiTl, some distances between neighbours have changed by about 0.5 Å beyond any strain, so it may no longer have the structure that is named."]}, "run_times": ["structure search with the learned potential PET-MAD and D3 (106 atoms): 307 s on 16 vCPUs (AMD EPYC).", "r²SCAN+rVV10 relaxation of a slab in our DFT code, 7 runs (36 to 106 atoms): 33 to 185 s each on 16 vCPUs (AMD EPYC, Intel Xeon).", "r²SCAN+rVV10 single point of a slab in our DFT code, 7 runs (36 to 106 atoms): 47 to 307 s each on 16 vCPUs (AMD EPYC, Intel Xeon)."]}